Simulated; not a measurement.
{"formula": "KAuPuS3", "space_group": "Cmcm", "property": "Mössbauer parameters", "of": {"nucleus": "197Au"}, "method": {"name": "r²SCAN+rVV10", "program": "dft", "known_error": "Those of linear gold(I) were 11 to 38% too small, and those of square-planar gold(III) up to 1.9 mm/s off, most of all where the measured one is near zero. These runs use the DFT code's usual PAW data, as the ground state did."}, "notes": ["The hyperfine field rests on the calculated magnetic order, leaves out its orbital and dipolar parts, which can be as large, and isn't given as a value. It has hardly been tested at this nucleus, and may be several times off.", "Spin–orbit coupling is left out, which can move the gradients at and beside Au and Pu. In our tests it moved some heavy elements' by next to nothing, and Bi's in Bi₂Se₃ by over half.", "The gradients are those of the magnetic state, whose order, uneven filling of the orbitals or slight distortion can give a site a gradient or an asymmetry that the structure's symmetry forbids.", "The remaining notes are on the crystal's structure and ground state.", "A partly filled 5f shell has several states in r²SCAN, and a calculation can end in one that is up to 0.1 eV per atom above the lowest, with another gap and another ranking of the magnetic orders.", "r²SCAN puts the filled 5f levels of plutonium too high and the empty ones too low, so the real gap may be much wider than r²SCAN's.", "r²SCAN+rVV10 can choose the wrong magnetic order, or give one to a crystal that really has none."], "caution": "The crystal's structure or ground state is in some doubt; see the notes after the results.", "structure": {"cell": {"a": 4.083, "b": 13.878, "c": 10.33}, "sites": [["K", "4c", 0, 0.2654, 0.25], ["Au", "4c", 0, 0.5686, 0.25], ["Pu", "4a", 0, 0, 0], ["S", "4c", 0, 0.9418, 0.25], ["S", "8f", 0, 0.3725, 0.5347]], "relaxed_in": "r²SCAN+rVV10", "starting_structure": "a calculated one from the Alexandria database"}, "values": {"sites": {"Au": {"isomer_shift_mm_per_s": null, "quadrupole_splitting_mm_per_s": -2.79, "Vzz_1e21_V_per_m2": -25.9, "asymmetry": 0.31, "Vzz_axis": "along c", "contact_hyperfine_field_T": null}}}, "ground_state": {"method": "r²SCAN+rVV10", "program": "dft", "energy_above_hull_meV_per_atom": 5, "magnetic_order": "antiferromagnetic", "kind_of_order_is_decided_in_this_method": false}, "notes_on_the_results": {"notes": ["The parameters are for atoms at rest. Velocities are for the γ ray of 77.3 keV. The splitting has the sign of eQVzz, for the ground level's tabulated quadrupole moment Q of +547 mb (Stone, IAEA, INDC(NDS)-0833, 2021).", "At Au the isomer shift comes out as +0.09 mm/s.", "At Au the calculation gives a contact hyperfine field of size 1.5 T.", "By Löwdin's projections in the DFT code, Au's d orbitals hold 9.63 electrons, and dxy + dx²−y² − (dxz + dyz)/2 − dz² is +0.15, with z along the axis of Vzz. These counts move charge from anions to cations, so they compare only between sites with like neighbours, and to about 0.03 electron. A positive imbalance makes Vzz more positive, but uneven p orbitals, which aren't counted, often outweigh it.", "The isomer shift is against a source in Pt, from the density at the nucleus by a straight line that is fitted to the measured shifts of 12 sites. It misses those by nearly a fifth of their range, so the shift isn't given as a value.", "The remaining notes are on the crystal's structure and ground state.", "The ground state's moments on plutonium are the spins alone, without the orbital moments that spin–orbit coupling brings. The real moments on plutonium, and their order, may be quite different, or they may vanish.", "The magnetic order is undecided, since the lowest states are too close to rank with confidence."]}, "run_times": {"this_property": ["r²SCAN+rVV10 single point with electric field gradients (24 atoms, 72 k-points, spin-polarised): 5.0 min on 4 vCPUs (Intel Xeon).", "r²SCAN+rVV10 single point (24 atoms, 72 k-points, spin-polarised): 77 s on 16 vCPUs (Intel Xeon).", "Together these used 41 vCPU-minutes."]}}